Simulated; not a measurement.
{"series": "Pd adatoms on metals' fcc (100) faces", "what_changes": "the substrate's metal", "about": "These values are gathered from the members' own records, and the series may have further members that aren't given here. A pair of members is compared in the methods that have both. The methods disagree on it if two put it in opposite orders, each by more than any stated margin, and it's otherwise too close to tell if one is within that margin. Signs are counted likewise. A percentage is null where the mean size is within the margin. Agreement between methods doesn't show that they're right.", "quantities": [{"quantity": "barrier for hopping, in the easiest direction, in eV", "methods_and_checks": ["Plane-wave PAW in the DFT code. Sites and paths were searched on a learned potential that was corrected to each member's first method, and were converged in every semilocal one, while any hybrid's values are single points. A barrier for hopping is the highest saddle on the lowest route that was found from the adatom's lowest site to a copy of it, less that site's energy. On flat faces, mostly of metals, r²SCAN+rVV10's barriers have a median error of 26% against 87 measurements, which misses our mark of 20%."], "members": [{"member": "Al(100)", "note": "Its own record lists a doubt, and the adatom is only metastable on the surface.", "r²SCAN+rVV10": 0.441, "RPBE": 0.486}, {"member": "fcc Co(100)", "RPBE": 0.507, "r²SCAN+rVV10": 0.605}, {"member": "Ni(100)", "RPBE": 0.635, "r²SCAN+rVV10": 0.773}, {"member": "Cu(100)", "r²SCAN+rVV10": 0.742, "PBEsol": 0.762, "RPBE": 0.646}, {"member": "Rh(100)", "note": "Its own record lists a doubt.", "r²SCAN+rVV10": 0.794, "PBEsol": 0.826, "RPBE": 0.663}, {"member": "Pd(100)", "note": "Its own record lists a doubt.", "PBEsol": 0.832, "r²SCAN+rVV10": 0.818, "RPBE": 0.659}, {"member": "Ag(100)", "r²SCAN+rVV10": 0.843, "PBEsol": 0.88, "RPBE": 0.7}, {"member": "Ir(100)", "r²SCAN+rVV10": 0.876, "PBEsol": 0.904, "RPBE": 0.737}, {"member": "Pt(100)", "r²SCAN+rVV10": 0.853, "PBEsol": 0.922, "RPBE": 0.722}, {"member": "Au(100)", "r²SCAN+rVV10": 0.948, "PBEsol": 1.003, "RPBE": 0.783}], "agreement": {"margin": 0.02, "RPBE against r²SCAN+rVV10": {"on_each_member's_sign": {"agree": 10, "disagree": 0}, "on_each_pair's_order": {"agree": 39, "disagree": 0, "too_close_to_tell": 6}, "mean_difference": -0.115, "mean_absolute_difference_as_percent_of_the_mean_size": 16.2, "mean_absolute_difference_in_changes_between_members_as_percent_of_their_mean_size": 35.7}, "PBEsol against r²SCAN+rVV10": {"on_each_member's_sign": {"agree": 7, "disagree": 0}, "on_each_pair's_order": {"agree": 18, "disagree": 0, "too_close_to_tell": 3}, "mean_difference": 0.0364, "mean_absolute_difference_as_percent_of_the_mean_size": 4.3, "mean_absolute_difference_in_changes_between_members_as_percent_of_their_mean_size": 29.9}}}, {"quantity": "barrier for exchange with a surface atom, in eV", "methods_and_checks": ["Plane-wave PAW in the DFT code. Sites and paths were searched on a learned potential that was corrected to each member's first method, and were converged in every semilocal one, while any hybrid's values are single points. In an exchange the adatom takes a surface atom's place, and that atom becomes the adatom. On flat faces, mostly of metals, r²SCAN+rVV10's barriers have a median error of 26% against 87 measurements, which misses our mark of 20%."], "members": [{"member": "Al(100)", "note": "Its own record lists a doubt, and the adatom is only metastable on the surface.", "RPBE": 0.278}, {"member": "Cu(100)", "r²SCAN+rVV10": 0.951, "PBEsol": 0.943, "RPBE": 0.833}, {"member": "Pd(100)", "note": "Its own record lists a doubt.", "PBEsol": 0.934, "r²SCAN+rVV10": 1.001, "RPBE": 0.843}, {"member": "Ag(100)", "r²SCAN+rVV10": 0.609, "PBEsol": 0.66, "RPBE": 0.49}, {"member": "Ir(100)", "r²SCAN+rVV10": 1.411, "PBEsol": 1.575, "RPBE": 1.321}, {"member": "Pt(100)", "r²SCAN+rVV10": 0.674, "PBEsol": 0.774, "RPBE": 0.601}, {"member": "Au(100)", "r²SCAN+rVV10": 0.369, "PBEsol": 0.418, "RPBE": 0.271}], "agreement": {"margin": 0.02, "all methods": {"on_each_member's_sign": {"agree": 6, "disagree": 0}, "on_each_pair's_order": {"agree": 14, "disagree": 0, "too_close_to_tell": 1}}, "r²SCAN+rVV10 against RPBE": {"on_each_member's_sign": {"agree": 6, "disagree": 0}, "on_each_pair's_order": {"agree": 14, "disagree": 0, "too_close_to_tell": 1}, "mean_difference": 0.109, "mean_absolute_difference_as_percent_of_the_mean_size": 15.0, "mean_absolute_difference_in_changes_between_members_as_percent_of_their_mean_size": 8.1}, "PBEsol against RPBE": {"on_each_member's_sign": {"agree": 6, "disagree": 0}, "on_each_pair's_order": {"agree": 14, "disagree": 0, "too_close_to_tell": 1}, "mean_difference": 0.158, "mean_absolute_difference_as_percent_of_the_mean_size": 21.7, "mean_absolute_difference_in_changes_between_members_as_percent_of_their_mean_size": 15.7}}}, {"quantity": "adsorption energy, in eV", "methods_and_checks": ["Plane-wave PAW in the DFT code. Sites and paths were searched on a learned potential that was corrected to each member's first method, and were converged in every semilocal one, while any hybrid's values are single points. An adsorption energy is from the clean slab and the free atom, and is negative where the atom binds. Against 26 measured adsorption energies of metal atoms, nearly all on metals, r²SCAN+rVV10's median error is 26% (0.53 eV; always guessing the measured median gives 15%), and it binds too strongly in 21. That misses our mark of 10%."], "members": [{"member": "Al(100)", "note": "Its own record lists a doubt, and the adatom is only metastable on the surface.", "r²SCAN+rVV10": -5.427, "PBEsol": -5.672, "RPBE": -4.404}, {"member": "fcc Co(100)", "RPBE": -3.202, "r²SCAN+rVV10": -4.06}, {"member": "Ni(100)", "RPBE": -3.084, "r²SCAN+rVV10": -4.307}, {"member": "Cu(100)", "r²SCAN+rVV10": -3.981, "PBEsol": -3.917, "RPBE": -2.867}, {"member": "Rh(100)", "note": "Its own record lists a doubt.", "r²SCAN+rVV10": -4.269, "PBEsol": -4.247, "RPBE": -3.111}, {"member": "Pd(100)", "note": "Its own record lists a doubt.", "PBEsol": -3.772, "r²SCAN+rVV10": -3.782, "RPBE": -2.627}, {"member": "Ag(100)", "r²SCAN+rVV10": -3.5, "PBEsol": -3.441, "RPBE": -2.407}, {"member": "Ir(100)", "r²SCAN+rVV10": -4.769, "PBEsol": -4.726, "RPBE": -3.572}, {"member": "Pt(100)", "r²SCAN+rVV10": -4.39, "PBEsol": -4.354, "RPBE": -3.185}, {"member": "Au(100)", "r²SCAN+rVV10": -3.825, "PBEsol": -3.792, "RPBE": -2.656}], "agreement": {"margin": 0.02, "all methods": {"on_each_member's_sign": {"agree": 10, "disagree": 0}, "on_each_pair's_order": {"agree": 40, "disagree": 3, "too_close_to_tell": 2}}, "RPBE against r²SCAN+rVV10": {"on_each_member's_sign": {"agree": 10, "disagree": 0}, "on_each_pair's_order": {"agree": 41, "disagree": 3, "too_close_to_tell": 1}, "mean_difference": 1.12, "mean_absolute_difference_as_percent_of_the_mean_size": 26.5, "mean_absolute_difference_in_changes_between_members_as_percent_of_their_mean_size": 18.6}, "PBEsol against r²SCAN+rVV10": {"on_each_member's_sign": {"agree": 8, "disagree": 0}, "on_each_pair's_order": {"agree": 27, "disagree": 0, "too_close_to_tell": 1}, "mean_difference": 0.00275, "mean_absolute_difference_as_percent_of_the_mean_size": 1.5, "mean_absolute_difference_in_changes_between_members_as_percent_of_their_mean_size": 12.1}}}]}